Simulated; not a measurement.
{"material": "amorphous SiO₂/largely crystalline HfO₂ with an oxide layer of 50% Bi and 50% Zr", "family": "dipole layers between amorphous silica and largely crystalline hafnia", "design": {"dopant": "Bi", "codopant": "Zr", "share": 50}, "added_cations_1e14_per_cm2": {"Bi": 3.63, "Zr": 3.63}, "method": "Learned potentials made this structure. NEP89 quenched the two films, and PET-MAD relaxed them, and then, with every mass set to 25 u, melted the middle of the stack at 5000 K, held it at 3200 K for 4.5 ps, cooled it to 1400 K in 9 ps and then to 100 K, and relaxed it. r²SCAN at 500 eV (PAW, Γ point, dipole correction) then relaxed it for up to 12 steps, towards 0.12 eV/Å. Atoms tagged 0 stayed where the potentials put them, and those tagged 2 moved as one body. The undoped stacks' and crystalline oxides' values were calculated beforehand in the DFT code, with the same PAW files. A threshold shift is the vacuum step of a blank, which is the same stack with a layer of HfO₂, less this stack's.", "check_against_measurements": "This method missed its check: for six elements, differences between mean shifts were 0.32 V off, where 0.25 was allowed and predicting no change gives 0.44. That supports a large change's direction, and not its size. The other quantities are unchecked. No measured shift was compared for Bi. No measured shift was compared for Zr.", "limits": "There is no silicon channel, gate metal or fixed charge, and the layer was put at the interface by hand. The potentials have no explicit long-range electrostatics. PET-MAD's energies favour large dipoles more than r²SCAN's do, so it probably exaggerates differences between layers. The slab's free faces can set its gap. The melt's height is fixed by an assumed volume for each oxide, which the added thickness mostly repeats.", "note": "This is one small glass. Its step scatters from glass to glass by 0.6 to 1.2 V, depending on the layer, so only the mean of many is a prediction. A state's shares are as the DFT code divides it among the atoms, and another division would give other shares.", "zero_of_the_shifts": "The blank only adds HfO₂ to HfO₂, which should shift nothing, yet its vacuum step lies 0.26 ± 0.05 V from that of the stack with no layer, for an unknown cause. So the zero of these shifts is unsure by about that much, and those from the blank were mostly more negative than the measured ones.", "threshold_shift_of_all_cells_V": {"mean": -0.333, "standard_error": 0.068, "cells": 127, "mean_from_the_stack_with_no_layer": -0.069}, "r2SCAN": {"vacuum_step_hafnia_less_silica_eV": -1.6, "slab_gap_eV": 4.144, "highest_filled_state_shares": {"Si": 0.01, "O": 0.76, "Hf": 0.02, "Zr": 0.01, "Bi": 0.19}, "lowest_empty_state_shares": {"Si": 0.0, "O": 0.39, "Hf": 0.6, "Zr": 0.0, "Bi": 0.0}, "threshold_shift_V": 0.127, "largest_force_left_eV_per_angstrom": 0.372, "dopants": {"Bi": {"effective_coordination_number": 3.55, "oxygen_bond_angstrom": 2.177, "share_of_its_oxygens_on_Si": 0.53, "share_of_its_oxygens_on_Hf": 0.6}, "Zr": {"effective_coordination_number": 5.36, "oxygen_bond_angstrom": 2.076, "share_of_its_oxygens_on_Si": 0.24, "share_of_its_oxygens_on_Hf": 0.62}}, "Si_O_Si_bridges": 41, "oxygens_on_one_Si": 14, "O_O_bonds": 0}, "structure_from_the_learned_potentials": {"cell_angstrom": [10.5, 10.5, 29.0], "elements": "Si Si O O O O O Si O O Si O O O Si O O O Si O O Si Si O O O O Si O O O O Si O Si O Si O Si O O O O O Si O Si Si Si O O Si Si O O O O O O Si O O O O O Si O Si Si O Si O O O O Hf O Hf Hf Hf O O O O O O Hf Hf Hf O O O Hf Hf Hf O O O O O Hf O O O O Hf Hf O O Hf O Hf O O O Hf Hf O O O Hf Hf O O Hf O Hf Hf O Hf O Hf O O O O O O O O O O O O O O O Zr O O O Bi O O O Bi O O O Zr O O Bi Zr Bi Zr", "tags": "0001110101000000110010010001101100011110110111111000000001011011000101102221221221121121121221121121222211112222121212121211112221221111111122221111111111111111111111", "positions_angstrom": [[7.484, 8.54, 6.132], [7.099, 0.85, 6.12], [1.597, 6.34, 5.79], [6.941, 0.881, 13.769], [4.488, 2.687, 9.943], [8.397, 0.614, 11.582], [4.735, 9.194, 8.798], [2.852, 8.356, 11.646], [6.748, 2.186, 5.254], [10.315, 2.925, 11.55], [2.865, 2.581, 6.257], [6.34, 3.605, 7.365], [8.898, 7.745, 6.178], [1.711, 3.65, 5.82], [1.023, 4.974, 6.431], [5.766, 0.5, 7.02], [5.012, 4.844, 15.324], [8.326, 2.952, 13.054], [5.43, 6.338, 5.895], [4.28, 2.982, 5.617], [6.508, 2.431, 11.436], [6.027, 9.98, 8.271], [9.657, 0.68, 7.951], [10.432, 3.744, 14.197], [5.428, 6.012, 7.51], [2.886, 7.628, 7.746], [1.308, 4.886, 8.033], [3.709, 4.896, 16.214], [2.468, 4.837, 12.42], [9.919, 5.189, 6.239], [6.848, 10.352, 9.661], [3.258, 4.875, 9.807], [6.574, 5.019, 8.147], [10.076, 2.051, 8.745], [5.82, 3.424, 5.824], [1.732, 2.801, 10.013], [7.501, 1.672, 12.459], [4.64, 10.204, 14.821], [3.561, 5.374, 11.364], [6.456, 7.503, 5.466], [3.664, 9.506, 12.465], [9.993, 4.493, 9.581], [7.07, 8.876, 7.68], [1.454, 8.103, 12.407], [5.64, 3.553, 10.701], [6.472, 4.559, 9.691], [9.655, 3.847, 12.748], [3.639, 0.156, 13.636], [8.3, 9.988, 10.372], [3.097, 2.569, 7.856], [2.08, 8.963, 5.66], [1.762, 10.338, 6.491], [2.645, 7.499, 6.142], [8.332, 1.097, 7.14], [2.472, 10.2, 7.934], [7.482, 9.965, 5.32], [10.321, 6.966, 8.19], [2.547, 8.856, 10.139], [4.007, 6.961, 5.452], [0.438, 5.766, 9.145], [3.733, 6.978, 11.513], [2.395, 1.121, 5.736], [9.392, 10.134, 9.159], [4.017, 1.681, 13.17], [0.201, 0.15, 6.82], [9.241, 6.435, 7.069], [7.943, 5.784, 7.76], [0.122, 3.032, 9.934], [3.154, 8.936, 8.668], [8.704, 8.585, 11.13], [3.109, 3.287, 9.321], [5.884, 4.93, 5.168], [5.4, 4.129, 21.816], [5.402, 7.63, 21.809], [7.927, 0.636, 22.01], [10.215, 7.629, 19.71], [7.924, 7.634, 22.007], [4.143, 0.629, 23.393], [5.765, 0.867, 15.996], [9.393, 4.132, 23.405], [2.673, 7.626, 22.0], [4.058, 1.645, 16.755], [1.156, 7.478, 18.366], [0.153, 0.642, 21.812], [1.414, 4.23, 18.128], [1.278, 5.78, 20.232], [4.145, 4.127, 23.399], [5.178, 0.817, 19.752], [2.198, 9.257, 18.344], [5.433, 2.381, 23.773], [2.084, 0.303, 14.191], [0.149, 4.13, 21.822], [9.393, 7.633, 23.394], [5.296, 4.156, 19.644], [0.014, 4.059, 19.643], [2.994, 2.375, 23.828], [1.198, 9.401, 20.125], [6.571, 2.395, 20.118], [0.185, 9.384, 23.756], [6.315, 0.747, 18.088], [1.562, 9.38, 22.289], [0.151, 7.628, 21.811], [2.677, 0.633, 22.003], [2.994, 9.377, 23.814], [9.299, 5.768, 19.551], [10.317, 0.674, 19.677], [2.566, 5.995, 18.599], [0.327, 6.049, 16.119], [8.244, 5.888, 23.827], [9.397, 0.634, 23.396], [5.404, 0.64, 21.814], [1.557, 2.38, 22.302], [6.601, 5.905, 20.168], [5.433, 9.381, 23.761], [3.515, 0.214, 18.901], [6.809, 5.882, 22.298], [2.691, 2.195, 18.09], [7.925, 4.133, 22.019], [9.399, 3.747, 17.648], [2.995, 5.882, 23.824], [5.33, 7.494, 19.742], [6.812, 9.384, 22.297], [1.592, 9.099, 16.366], [9.132, 9.426, 19.941], [7.721, 9.423, 18.305], [4.088, 5.767, 19.894], [4.142, 7.627, 23.388], [1.557, 5.877, 22.301], [8.246, 9.383, 23.825], [0.342, 4.129, 16.203], [0.184, 5.884, 23.773], [6.809, 2.384, 22.304], [6.476, 7.6, 18.121], [4.046, 2.551, 19.665], [6.29, 9.419, 20.035], [2.466, 4.282, 15.335], [8.915, 0.634, 18.093], [7.882, 5.658, 16.147], [6.726, 4.222, 18.251], [1.29, 2.33, 20.044], [8.245, 2.382, 23.832], [5.433, 5.881, 23.765], [0.185, 2.379, 23.775], [2.674, 4.129, 22.016], [3.646, 7.966, 18.82], [3.163, 6.364, 16.647], [3.871, 4.224, 17.741], [10.1, 7.302, 11.971], [1.303, 2.291, 16.336], [9.948, 7.847, 13.955], [9.431, 5.399, 12.387], [1.392, 7.38, 14.958], [7.174, 9.781, 16.264], [7.024, 2.499, 16.188], [4.969, 4.603, 11.754], [6.961, 4.275, 14.925], [0.825, 6.51, 10.49], [9.618, 0.203, 15.023], [9.229, 2.45, 19.873], [7.846, 2.429, 18.264], [1.135, 0.559, 18.042], [8.972, 7.844, 18.021], [2.313, 3.016, 13.485], [7.841, 6.035, 18.057], [8.122, 9.471, 14.357], [0.878, 0.416, 15.767]]}, "structure_after_r2SCAN": {"cell_angstrom": [10.5, 10.5, 29.0], "elements": "Si Si O O O O O Si O O Si O O O Si O O O Si O O Si Si O O O O Si O O O O Si O Si O Si O Si O O O O O Si O Si Si Si O O Si Si O O O O O O Si O O O O O Si O Si Si O Si O O O O Hf O Hf Hf Hf O O O O O O Hf Hf Hf O O O Hf Hf Hf O O O O O Hf O O O O Hf Hf O O Hf O Hf O O O Hf Hf O O O Hf Hf O O Hf O Hf Hf O Hf O Hf O O O O O O O O O O O O O O O Zr O O O Bi O O O Bi O O O Zr O O Bi Zr Bi Zr", "tags": "0001110101000000110010010001101100011110110111111000000001011011000101102221221221121121121221121121222211112222121212121211112221221111111122221111111111111111111111", "positions_angstrom": [[7.484, 8.54, 6.132], [7.099, 0.85, 6.12], [1.597, 6.34, 5.79], [6.674, 0.752, 13.564], [4.442, 2.69, 9.98], [8.346, 0.565, 11.563], [4.735, 9.194, 8.798], [2.706, 8.324, 11.615], [6.748, 2.186, 5.254], [10.152, 2.846, 11.441], [2.865, 2.581, 6.257], [6.34, 3.605, 7.365], [8.898, 7.745, 6.178], [1.711, 3.65, 5.82], [1.023, 4.974, 6.431], [5.766, 0.5, 7.02], [4.803, 5.158, 15.14], [8.283, 2.815, 13.121], [5.43, 6.338, 5.895], [4.28, 2.982, 5.617], [6.508, 2.482, 11.402], [6.027, 9.98, 8.271], [9.657, 0.68, 7.951], [10.472, 3.763, 13.918], [5.428, 6.012, 7.51], [2.886, 7.628, 7.746], [1.308, 4.886, 8.033], [3.48, 5.036, 15.986], [2.384, 4.775, 12.373], [9.919, 5.189, 6.239], [6.827, 10.395, 9.637], [3.264, 4.888, 9.785], [6.574, 5.019, 8.147], [10.076, 2.051, 8.745], [5.82, 3.424, 5.824], [1.702, 2.85, 10.021], [7.42, 1.612, 12.408], [4.194, 9.828, 14.94], [3.487, 5.357, 11.366], [6.456, 7.503, 5.466], [3.519, 9.5, 12.408], [9.945, 4.492, 9.516], [7.07, 8.876, 7.68], [1.268, 8.12, 12.314], [5.601, 3.588, 10.69], [6.435, 4.59, 9.694], [9.508, 3.789, 12.605], [3.378, -0.018, 13.71], [8.262, 9.98, 10.327], [3.097, 2.569, 7.856], [2.08, 8.963, 5.66], [1.762, 10.338, 6.491], [2.645, 7.499, 6.142], [8.332, 1.097, 7.14], [2.472, 10.2, 7.934], [7.482, 9.965, 5.32], [10.321, 6.966, 8.19], [2.488, 8.824, 10.102], [4.007, 6.961, 5.452], [0.419, 5.75, 9.126], [3.617, 6.961, 11.554], [2.395, 1.121, 5.736], [9.383, 10.131, 9.152], [4.065, 1.509, 13.716], [0.201, 0.15, 6.82], [9.241, 6.435, 7.069], [7.943, 5.784, 7.76], [0.09, 3.046, 9.889], [3.154, 8.936, 8.668], [8.565, 8.532, 11.023], [3.083, 3.301, 9.314], [5.884, 4.93, 5.168], [4.932, 4.107, 21.454], [4.935, 7.608, 21.447], [7.46, 0.614, 21.648], [9.78, 7.604, 19.336], [7.457, 7.612, 21.645], [3.676, 0.608, 23.031], [5.358, 0.872, 15.567], [8.926, 4.11, 23.043], [2.206, 7.604, 21.638], [3.743, 1.745, 16.469], [0.763, 7.472, 18.058], [-0.315, 0.62, 21.449], [1.129, 4.15, 17.833], [0.828, 5.745, 19.877], [3.677, 4.106, 23.036], [4.791, 0.817, 19.373], [1.804, 9.244, 18.031], [4.966, 2.36, 23.411], [1.777, 0.253, 13.947], [-0.318, 4.108, 21.46], [8.926, 7.611, 23.032], [4.904, 4.166, 19.273], [-0.395, 3.998, 19.288], [2.526, 2.354, 23.465], [0.766, 9.408, 19.774], [6.146, 2.382, 19.751], [-0.282, 9.362, 23.394], [5.937, 0.743, 17.707], [1.094, 9.358, 21.926], [-0.316, 7.606, 21.449], [2.21, 0.611, 21.64], [2.527, 9.356, 23.452], [8.892, 5.731, 19.128], [9.886, 0.652, 19.318], [2.19, 5.996, 18.35], [0.03, 6.009, 15.912], [7.776, 5.866, 23.464], [8.929, 0.612, 23.034], [4.937, 0.618, 21.452], [1.09, 2.358, 21.939], [6.195, 5.896, 19.805], [4.966, 9.359, 23.398], [3.114, 0.218, 18.53], [6.342, 5.86, 21.936], [2.315, 2.132, 17.749], [7.458, 4.111, 21.657], [9.108, 3.637, 17.317], [2.528, 5.861, 23.462], [4.945, 7.487, 19.385], [6.345, 9.362, 21.935], [1.192, 9.072, 16.067], [8.701, 9.403, 19.572], [7.307, 9.414, 17.924], [3.685, 5.778, 19.652], [3.675, 7.605, 23.026], [1.09, 5.855, 21.939], [7.779, 9.361, 23.463], [0.068, 4.104, 15.976], [-0.284, 5.862, 23.41], [6.342, 2.362, 21.941], [6.071, 7.568, 17.738], [3.644, 2.548, 19.304], [5.867, 9.41, 19.67], [2.288, 4.277, 15.167], [8.538, 0.61, 17.715], [7.663, 5.534, 15.763], [6.399, 4.214, 17.915], [0.847, 2.291, 19.717], [7.778, 2.36, 23.47], [4.966, 5.859, 23.403], [-0.282, 2.358, 23.413], [2.206, 4.107, 21.654], [3.229, 7.962, 18.558], [2.788, 6.453, 16.391], [3.642, 4.391, 17.498], [9.929, 7.231, 11.845], [1.008, 2.245, 15.925], [9.688, 7.748, 13.764], [9.164, 5.309, 12.216], [1.168, 7.314, 14.778], [6.836, 9.759, 15.921], [6.648, 2.53, 15.826], [4.919, 4.61, 11.768], [6.589, 4.278, 14.541], [0.813, 6.431, 10.494], [9.264, 0.115, 14.616], [8.789, 2.419, 19.532], [7.438, 2.4, 17.882], [0.731, 0.551, 17.679], [8.576, 7.835, 17.63], [2.172, 2.969, 13.467], [7.452, 6.027, 17.653], [7.782, 9.31, 14.069], [0.462, 0.365, 15.454]]}, "run_times": ["melt and quench of 2 cells with the learned potential PET-MAD, 64 runs (166 atoms): 2,964 to 5,564 s each on 4 vCPUs (AMD EPYC).", "r²SCAN relaxation, 128 runs (166 atoms): 110 to 725 s each on 16 vCPUs (AMD EPYC, Intel Xeon).", "HSE06 single point, 4 runs (166 atoms): 494 to 808 s each on 16 vCPUs (AMD EPYC, Intel Xeon)."]}